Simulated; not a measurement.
{"formula": "HoCo2B2", "space_group": "I4/mmm", "property": "orbital make-up of the electronic states", "method": {"name": "r²SCAN, with Löwdin's projections of the states", "program": "our DFT code", "known_error": "In our tests on 61 crystals, our DFT code and VASP agreed within 0.05 eV on a centre and 1 point on a share nine times in ten, but another choice of orbitals often changes a share by 10 to 60% of itself, and typically moves a centre by 0.1 eV, or by 0.3 for an early metal's d and 0.7 for a metal's p."}, "notes": ["Our DFT code projects the states on free atoms' orbitals, made orthogonal by Löwdin's method, and our own script averages over energy, so counts and shares are approximate.", "A shell's centre is the mean energy of the middle 80% of its filled states, over all its element's atoms, and its marks are the means around their 10% and 90% points. Its count includes its share of the bonds, so a formally empty shell has one too.", "Energies are from the Fermi level, and states are counted down to −12 eV, or −17 for Ho 5d and B 2p. A shell may have gaps between its marks, so its centre is a mean and needn't be a level. Weight in a distant band can pull a mark far out, and the centre too.", "Densities of states are of both spins, and are converged to about 5%, except beside narrow peaks and in dips. Those at the Fermi level are averaged over about 0.1 eV, so beside a steep edge they take in its tail.", "The rest of the states lies in shells that aren't named, such as most elements' outer s, or in no orbital, as between the atoms. Most metals' empty p shells aren't projected on, so their neighbours' counts and shares take in part of that weight.", "The d shell of Ho is wide enough to take in part of the neighbours' states, so its weight in the filled states and at the Fermi level can be too high.", "The remaining notes are on the crystal's structure and ground state.", "Ho is calculated as trivalent, with its 4f electrons held in the core, so their moment and levels are left out. Its PAW file is pslibrary's, regenerated with an added f projector that was set by agreement with VASP."], "caution": "The crystal's structure or ground state is in some doubt; see the notes after the results.", "values": {"filled_shells": {"Ho 5d": {"electrons_per_atom": 2.1, "centre_eV": -3.4, "lower_mark_eV": -8.1, "upper_mark_eV": -0.6}, "Co 3d": {"electrons_per_atom": 7.8, "centre_eV": -2.42, "lower_mark_eV": -4.7, "upper_mark_eV": -0.9}, "B 2p": {"electrons_per_atom": 2.6, "centre_eV": -3.58, "lower_mark_eV": -5.9, "upper_mark_eV": -1.5}}, "states_at_the_fermi_level_per_eV_per_atom": 0.29, "mean_states_per_eV_per_atom_in_ranges_from_the_fermi_level": {"−1.5 to 0 eV": 0.76, "−0.3 to 0 eV": 0.35, "0 to 0.3 eV": 0.28, "0 to 1.5 eV": 0.51}, "shares_at_the_fermi_level_percent": {"Co 3d": 50, "Ho 5d": 22, "B 2p": 21, "the rest": 8}, "states_at_the_fermi_level_per_eV_per_atom_of_its_element": {"Ho 5d": 0.31, "Co 3d": 0.35, "B 2p": 0.15}}, "structure": {"cell": {"a": 3.523, "c": 9.269}, "sites": [["Ho", "2a", 0, 0, 0], ["Co", "4d", 0, 0.5, 0.25], ["B", "4e", 0, 0, 0.3482]], "relaxed_in": "r²SCAN", "starting_structure": "a calculated one from the Materials Project"}, "ground_state": {"method": "r²SCAN", "program": "our DFT code", "energy_above_hull_meV_per_atom": 0, "magnetic_order_without_4f_moments": "none"}, "notes_on_the_results": {"notes": ["Within 1.5 eV of the Fermi level the density of states, per eV and atom and averaged over about 0.1 eV, is highest (1.49) at −1.00 eV. It stays above half of that from −1.88 to −0.83 eV, which reaches beyond those 1.5 eV. Within 1.5 eV of the Fermi level it is lowest (0.27) at +0.10 eV.", "The remaining notes are on the crystal's structure and ground state.", "Learned potentials relaxed some other structures of this formula and put them higher, and DFT didn't calculate them, so one may still be lower."]}, "run_times": {"this_property": ["Our DFT code, r²SCAN single point with density of states (5 atoms, 11×11×11 k-mesh, 20×20×20 k-mesh for the density of states): 29 s on 4 vCPUs (AMD EPYC)."]}}